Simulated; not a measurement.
{"formula": "Rb2SeO4", "space_group": "Pnma", "property": "spin–orbit splittings at the band edges", "method": {"name": "r²SCAN with spin–orbit coupling", "program": "dft", "known_error": "In our tests on 11 semiconductors with no atom heavier than tellurium, r²SCAN's split-off energies were typically 5% under the measured ones (in Carrier and Wei, arXiv:cond-mat/0403409), while its gaps are usually too narrow, and its spin splittings have had only one test against measurement (Sakano et al., arXiv:1205.3005)."}, "notes": ["The bands, and so the gap, were made self-consistent with spin–orbit coupling, with no atom moved.", "The crystal has an inversion, which with time reversal keeps every level twofold, so no band's spins are split.", "The remaining notes are on the crystal's structure and ground state.", "The gap in r²SCAN is typically 20 to 30% too narrow, by our tests."], "caution": "The crystal's structure or ground state is in some doubt; see the notes after the results.", "values": {"r²SCAN_gap_without_the_coupling_eV": 4.76, "r²SCAN_gap_with_the_coupling_eV": 4.76, "valence_top_at": "Γ", "conduction_bottom_at": "Γ", "valence_spin_splitting_meV": 0, "valence_spin_splitting_coefficient_α_eV_Å": 0, "conduction_spin_splitting_meV": 0, "conduction_spin_splitting_coefficient_α_eV_Å": 0}, "structure": {"cell": {"a": 7.99, "b": 6.145, "c": 10.8}, "sites": [["Rb", "4c", 0.0107, 0.25, 0.2038], ["Rb", "4c", 0.3304, 0.25, 0.9111], ["Se", "4c", 0.2702, 0.25, 0.5791], ["O", "4c", 0.2001, 0.25, 0.435], ["O", "4c", 0.4759, 0.25, 0.5826], ["O", "8d", 0.1979, 0.0308, 0.6494]], "relaxed_in": "r²SCAN", "starting_structure": "a measured one from the Crystallography Open Database"}, "ground_state": {"method": "r²SCAN", "program": "dft", "energy_above_hull_meV_per_atom": 0, "magnetic_order": "none"}, "notes_on_the_results": {"notes": ["Without the coupling, neither edge is a threefold level that lies clear of the other bands, so no split-off energy is given.", "The remaining notes are on the crystal's structure and ground state.", "Learned potentials relaxed some other structures of this formula and put them higher, and DFT didn't calculate them, so one may still be lower."]}, "run_times": {"this_property": ["r²SCAN+SOC single point with band energies (28 atoms, 24 k-points, with a search for the band edges over many further k-points): 31 s on 16 vCPUs (AMD EPYC)."]}}